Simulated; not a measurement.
{"material": "amorphous SiO₂/largely crystalline HfO₂ with an oxide layer of 75% Gd and 25% Zr", "family": "dipole layers between amorphous silica and largely crystalline hafnia", "design": {"dopant": "Zr", "codopant": "Gd", "share": 75}, "added_cations_1e14_per_cm2": {"Gd": 5.44, "Zr": 1.81}, "method": "Learned potentials made this structure. NEP89 quenched the two films, and PET-MAD relaxed them, and then, with every mass set to 25 u, melted the middle of the stack at 5000 K, held it at 3200 K for 4.5 ps, cooled it to 1400 K in 9 ps and then to 100 K, and relaxed it. r²SCAN in VASP at 420 eV (PAW, Γ point, dipole correction) then relaxed it for up to 12 steps, towards 0.12 eV/Å. Atoms tagged 0 stayed where the potentials put them, and those tagged 2 moved as one body. A threshold shift is the vacuum step of a blank, which is the same stack with a layer of HfO₂, less this stack's. The learned potential is poor for open 4f shells, so it melted Y in place of Gd, and only the DFT relaxation tells the two apart. There Gd is trivalent, with its 4f electrons held in the core, so their levels are left out of the gap. Our DFT code has no PAW file of Eu, Gd or Yb with 4f in the core, so VASP calculated these cells. The undoped ones are our DFT code's.", "check_against_measurements": "This method missed its check: for six elements, differences between mean shifts were 0.32 V off, where 0.25 was allowed and predicting no change gives 0.44. That supports a large change's direction, and not its size. The other quantities are unchecked. Measured with Gd alone, in other stacks: about −0.35 V from a cap of unknown dose, though +0.11 V without the gate's silicon overlayer (Caraveo-Frescas et al., Applied Physics Letters, 2012). No measured shift was compared for Zr.", "limits": "There is no silicon channel, gate metal or fixed charge, and the layer was put at the interface by hand. The potentials have no explicit long-range electrostatics. PET-MAD's energies favour large dipoles more than r²SCAN's do, so it probably exaggerates differences between layers. The slab's free faces can set its gap. The melt's height is fixed by an assumed volume for each oxide, which the added thickness mostly repeats.", "note": "This is one small glass. Its step scatters from glass to glass by 0.6 to 1.2 V, depending on the layer, so only the mean of many is a prediction. A state's shares are of its weight inside VASP's PAW spheres, and another division would give other shares.", "zero_of_the_shifts": "The blank only adds HfO₂ to HfO₂, which should shift nothing, yet its vacuum step lies 0.26 ± 0.05 V from that of the stack with no layer, for an unknown cause. So the zero of these shifts is unsure by about that much, and those from the blank were mostly more negative than the measured ones. This layer's mean shift is negative from the blank and positive from the stack with no layer, so the calculation doesn't show which way it moves a threshold.", "threshold_shift_of_all_cells_V": {"mean": -0.244, "standard_error": 0.07, "cells": 128, "mean_from_the_stack_with_no_layer": 0.021}, "r2SCAN": {"vacuum_step_hafnia_less_silica_eV": -0.364, "slab_gap_eV": 3.938, "highest_filled_state_shares": {"O": 0.95, "Si": 0.0, "Hf": 0.05, "Gd": 0.0, "Zr": 0.0}, "lowest_empty_state_shares": {"O": 0.14, "Si": 0.01, "Hf": 0.39, "Gd": 0.04, "Zr": 0.42}, "threshold_shift_V": -1.28, "largest_force_left_eV_per_angstrom": 0.145, "dopants": {"Gd": {"effective_coordination_number": 5.68, "oxygen_bond_angstrom": 2.342, "share_of_its_oxygens_on_Si": 0.35, "share_of_its_oxygens_on_Hf": 0.48}, "Zr": {"effective_coordination_number": 5.03, "oxygen_bond_angstrom": 2.076, "share_of_its_oxygens_on_Si": 0.5, "share_of_its_oxygens_on_Hf": 0.3}}, "Si_O_Si_bridges": 44, "oxygens_on_one_Si": 8, "O_O_bonds": 0}, "structure_from_the_learned_potentials": {"cell_angstrom": [10.5, 10.5, 29.0], "elements": "O Si Si O O Si Si O O Si O O Si O O O O O Si O O O O O O O O O Si O O Si O O O Si Si O O O Si O O O Si O O Si O O Si Si Si O Si O O O O Si O O Si Si Si O Si Si O O O O O O Hf O Hf Hf O O O O Hf Hf O Hf O O O O O O Hf Hf O O Hf Hf O O Hf O O Hf Hf O O O O Hf Hf O O Hf O O Hf O O O O O Hf O O Hf O Hf O Hf O O O O Hf O O O Hf O O O O Hf O O O O Gd Gd O O O Zr Gd Gd Zr O O O O Gd O Gd O", "tags": "011101000001011010001111010101010000000011110111101000111001010111011001112211222121221112221211221122122221111211211122121212111222221211221121111111111111111111111", "positions_angstrom": [[0.079, 10.281, 7.635], [8.044, 5.342, 10.981], [5.626, 6.166, 9.77], [0.894, 3.736, 9.789], [1.404, 2.57, 7.431], [6.786, 3.798, 8.93], [5.028, 10.358, 7.0], [2.867, 2.865, 5.321], [10.083, 4.404, 7.655], [9.795, 4.608, 6.044], [2.537, 8.238, 8.404], [8.068, 4.047, 9.956], [1.362, 2.436, 5.81], [10.463, 10.494, 12.622], [4.575, 1.209, 11.448], [9.0, 10.304, 5.476], [5.745, 7.733, 9.55], [5.268, 10.115, 8.579], [1.043, 3.939, 8.231], [8.203, 4.44, 5.692], [6.517, 9.843, 10.92], [3.195, 6.95, 12.325], [0.743, 2.354, 11.891], [8.553, 9.219, 9.251], [4.459, 1.349, 6.696], [2.014, 0.362, 10.966], [0.972, 0.906, 5.42], [1.633, 6.506, 10.112], [0.024, 10.211, 5.998], [8.771, 6.658, 10.31], [4.045, 9.175, 6.467], [4.735, 2.803, 11.147], [6.815, 3.069, 7.475], [0.403, 8.743, 5.476], [2.076, 5.134, 7.836], [9.358, 0.05, 8.688], [3.682, 5.298, 8.058], [0.218, 3.483, 5.283], [10.279, 6.094, 5.594], [7.656, 1.917, 5.357], [1.811, 6.438, 11.72], [8.548, 8.682, 11.961], [8.49, 5.027, 12.496], [3.192, 3.23, 10.87], [0.621, 7.326, 6.217], [4.121, 5.551, 9.626], [5.324, 3.356, 12.532], [3.464, 0.018, 11.58], [3.988, 9.263, 10.706], [2.228, 7.192, 6.006], [0.488, 0.81, 11.348], [4.264, 2.882, 6.167], [7.805, 0.562, 6.221], [8.265, 0.832, 7.766], [7.062, 9.413, 12.396], [5.658, 3.05, 9.842], [6.422, 5.361, 8.605], [6.435, 10.212, 6.217], [4.238, 3.925, 7.425], [9.114, 8.249, 10.441], [4.31, 6.599, 7.305], [0.225, 8.532, 10.172], [3.308, 7.849, 7.015], [1.644, 3.485, 11.174], [1.16, 7.694, 9.1], [10.011, 0.798, 10.013], [7.058, 3.302, 5.905], [5.403, 9.256, 9.92], [1.55, 4.812, 12.127], [5.545, 3.432, 5.288], [0.199, 7.421, 7.801], [7.258, 0.246, 13.296], [1.505, 5.077, 15.513], [4.379, 7.153, 20.082], [4.308, 3.779, 22.191], [0.426, 3.782, 23.666], [3.89, 8.983, 19.424], [5.232, 7.433, 16.657], [5.723, 5.534, 21.708], [3.194, 5.529, 21.903], [2.868, 0.278, 23.714], [2.363, 3.41, 17.223], [6.972, 2.028, 23.292], [8.881, 5.602, 19.396], [8.445, 5.53, 21.904], [6.972, 9.028, 23.292], [6.844, 0.933, 16.027], [8.822, 9.347, 18.074], [4.564, 1.98, 17.898], [8.117, 7.278, 23.715], [5.677, 3.782, 23.663], [5.721, 2.032, 21.706], [9.189, 1.991, 19.111], [1.723, 9.027, 23.293], [5.484, 9.138, 18.244], [4.736, 3.469, 15.281], [1.722, 5.528, 23.294], [4.309, 7.28, 22.193], [0.55, 7.048, 12.506], [0.536, 8.288, 17.402], [1.722, 2.029, 23.292], [0.427, 0.282, 23.665], [7.271, 1.093, 18.963], [9.56, 3.779, 22.192], [9.559, 7.281, 22.192], [0.426, 7.284, 23.668], [0.472, 2.033, 21.708], [6.978, 5.454, 15.809], [9.787, 0.299, 20.028], [3.448, 4.728, 16.08], [5.433, 5.431, 19.51], [3.195, 9.028, 21.904], [10.206, 3.184, 14.98], [0.297, 3.708, 16.801], [8.118, 0.278, 23.714], [7.152, 6.384, 18.934], [7.062, 10.082, 17.497], [9.357, 3.751, 20.038], [2.867, 7.276, 23.716], [3.194, 2.031, 21.902], [9.754, 7.311, 19.963], [8.444, 9.03, 21.903], [2.215, 9.024, 16.53], [2.868, 3.778, 23.717], [6.718, 3.779, 18.956], [9.558, 0.28, 22.19], [3.387, 7.885, 17.701], [2.589, 1.521, 18.087], [4.308, 0.414, 20.033], [4.308, 0.28, 22.191], [5.676, 0.284, 23.664], [0.473, 5.534, 21.709], [8.444, 2.03, 21.902], [5.676, 7.282, 23.667], [0.011, 9.089, 19.255], [0.473, 9.032, 21.708], [4.396, 6.391, 14.995], [4.662, 5.51, 17.574], [6.973, 5.528, 23.293], [5.723, 9.032, 21.709], [2.027, 9.875, 18.925], [4.416, 3.767, 20.093], [8.118, 3.778, 23.716], [5.579, 2.104, 19.585], [3.589, 10.15, 13.144], [2.394, 0.5, 16.488], [9.756, 5.356, 17.615], [5.985, 8.369, 13.062], [6.74, 3.478, 16.7], [10.425, 5.179, 13.829], [4.28, 8.905, 15.594], [7.255, 2.95, 14.436], [9.626, 7.021, 14.628], [4.023, 8.193, 13.722], [5.573, 1.604, 14.087], [6.459, 4.926, 13.797], [10.463, 8.726, 13.77], [6.991, 8.341, 16.334], [9.54, 9.73, 15.19], [1.815, 8.513, 14.603], [8.862, 2.622, 17.17], [9.013, 7.537, 16.575], [6.411, 5.752, 11.164], [8.804, 1.34, 14.843], [0.57, 2.123, 18.27]]}, "structure_after_r2SCAN": {"cell_angstrom": [10.5, 10.5, 29.0], "elements": "O Si Si O O Si Si O O Si O O Si O O O O O Si O O O O O O O O O Si O O Si O O O Si Si O O O Si O O O Si O O Si O O Si Si Si O Si O O O O Si O O Si Si Si O Si Si O O O O O O Hf O Hf Hf O O O O Hf Hf O Hf O O O O O O Hf Hf O O Hf Hf O O Hf O O Hf Hf O O O O Hf Hf O O Hf O O Hf O O O O O Hf O O Hf O Hf O Hf O O O O Hf O O O Hf O O O O Hf O O O O Gd Gd O O O Zr Gd Gd Zr O O O O Gd O Gd O", "tags": "011101000001011010001111010101010000000011110111101000111001010111011001112211222121221112221211221122122221111211211122121212111222221211221121111111111111111111111", "positions_angstrom": [[0.079, 10.281, 7.635], [8.072, 5.322, 10.922], [5.643, 6.156, 9.737], [0.844, 3.73, 9.779], [1.404, 2.57, 7.431], [6.8, 3.804, 8.909], [5.028, 10.358, 7.0], [2.867, 2.865, 5.321], [10.083, 4.404, 7.655], [9.795, 4.608, 6.044], [2.537, 8.238, 8.404], [8.098, 4.031, 9.896], [1.362, 2.436, 5.81], [10.289, 10.585, 12.668], [4.448, 1.11, 11.004], [9.0, 10.304, 5.476], [5.774, 7.714, 9.492], [5.268, 10.115, 8.579], [1.043, 3.939, 8.231], [8.203, 4.44, 5.692], [6.513, 9.804, 10.87], [3.204, 6.89, 12.258], [0.802, 2.315, 11.861], [8.569, 9.2, 9.214], [4.459, 1.349, 6.696], [1.912, 0.163, 11.053], [0.972, 0.906, 5.42], [1.628, 6.474, 10.069], [0.024, 10.211, 5.998], [8.786, 6.632, 10.236], [4.045, 9.175, 6.467], [4.695, 2.704, 11.019], [6.815, 3.069, 7.475], [0.403, 8.743, 5.476], [2.076, 5.134, 7.836], [9.358, 0.05, 8.688], [3.682, 5.298, 8.058], [0.218, 3.483, 5.283], [10.279, 6.094, 5.594], [7.656, 1.917, 5.357], [1.804, 6.406, 11.679], [8.555, 8.629, 11.905], [8.511, 4.966, 12.416], [3.182, 3.247, 10.758], [0.621, 7.326, 6.217], [4.133, 5.553, 9.614], [5.258, 3.117, 12.454], [3.448, -0.053, 11.488], [3.966, 9.136, 10.679], [2.228, 7.192, 6.006], [0.436, 0.78, 11.375], [4.264, 2.882, 6.167], [7.805, 0.562, 6.221], [8.265, 0.832, 7.766], [7.065, 9.338, 12.327], [5.664, 3.064, 9.784], [6.432, 5.36, 8.561], [6.435, 10.212, 6.217], [4.238, 3.925, 7.425], [9.126, 8.216, 10.395], [4.31, 6.599, 7.305], [0.234, 8.525, 10.157], [3.308, 7.849, 7.015], [1.652, 3.468, 11.131], [1.163, 7.686, 9.094], [9.994, 0.79, 10.016], [7.058, 3.302, 5.905], [5.388, 9.219, 9.894], [1.555, 4.785, 12.086], [5.545, 3.432, 5.288], [0.199, 7.421, 7.801], [7.25, 0.162, 13.212], [1.545, 5.001, 15.436], [4.468, 7.006, 19.804], [4.397, 3.596, 21.884], [0.515, 3.599, 23.359], [3.915, 8.843, 19.198], [5.214, 7.38, 16.522], [5.812, 5.351, 21.402], [3.282, 5.346, 21.596], [2.957, 0.095, 23.407], [2.479, 3.275, 17.044], [7.06, 1.845, 22.985], [8.83, 5.345, 19.195], [8.534, 5.347, 21.597], [7.061, 8.845, 22.985], [6.88, 0.833, 15.872], [8.79, 9.093, 17.918], [4.702, 1.89, 17.636], [8.206, 7.095, 23.408], [5.766, 3.599, 23.357], [5.81, 1.849, 21.399], [9.326, 1.798, 18.883], [1.812, 8.844, 22.986], [5.503, 9.032, 18.016], [4.818, 3.463, 15.126], [1.811, 5.345, 22.987], [4.398, 7.096, 21.886], [0.542, 7.035, 12.429], [0.547, 8.12, 17.189], [1.811, 1.845, 22.985], [0.515, 0.099, 23.358], [7.366, 0.977, 18.693], [9.648, 3.596, 21.885], [9.647, 7.098, 21.885], [0.515, 7.101, 23.361], [0.56, 1.85, 21.401], [7.221, 5.341, 15.632], [9.86, 0.092, 19.754], [3.489, 4.642, 15.944], [5.508, 5.303, 19.265], [3.284, 8.845, 21.597], [10.316, 3.087, 14.822], [0.406, 3.549, 16.644], [8.207, 0.095, 23.407], [7.189, 6.269, 18.578], [7.12, 9.924, 17.268], [9.494, 3.55, 19.784], [2.956, 7.093, 23.409], [3.283, 1.848, 21.596], [9.744, 7.074, 19.689], [8.533, 8.847, 21.597], [2.212, 8.948, 16.412], [2.957, 3.595, 23.41], [6.908, 3.712, 18.852], [9.647, 0.097, 21.884], [3.377, 7.746, 17.522], [2.716, 1.391, 17.924], [4.335, 0.31, 19.722], [4.396, 0.097, 21.884], [5.765, 0.1, 23.357], [0.562, 5.351, 21.402], [8.533, 1.847, 21.595], [5.764, 7.099, 23.36], [0.005, 8.847, 19.002], [0.562, 8.849, 21.401], [4.462, 6.337, 14.844], [4.73, 5.419, 17.371], [7.062, 5.345, 22.986], [5.812, 8.849, 21.402], [2.079, 9.73, 18.646], [4.517, 3.607, 19.794], [8.207, 3.595, 23.409], [5.692, 1.959, 19.32], [3.775, 10.21, 13.058], [2.511, 0.414, 16.31], [9.752, 5.105, 17.442], [6.006, 8.269, 12.965], [6.901, 3.342, 16.534], [10.401, 5.109, 13.757], [4.268, 8.852, 15.475], [7.282, 2.852, 14.284], [9.628, 6.984, 14.532], [4.045, 8.15, 13.616], [5.528, 1.423, 14.106], [6.392, 4.804, 13.674], [10.432, 8.681, 13.745], [6.953, 8.235, 16.09], [9.564, 9.704, 15.151], [1.842, 8.526, 14.445], [9.001, 2.42, 16.967], [8.851, 7.176, 16.503], [6.435, 5.722, 11.119], [8.901, 1.263, 14.566], [0.712, 1.962, 18.084]]}, "run_times": ["melt and quench of 2 cells with the learned potential PET-MAD, 64 runs (165 atoms): 2,067 to 12,737 s each on 4 vCPUs (AMD EPYC, Intel Xeon).", "r²SCAN relaxation in VASP, 128 runs (165 atoms): 1,001 to 4,158 s each on 16 vCPUs (AMD EPYC, Intel Xeon).", "HSE06 single point in VASP, 4 runs (165 atoms): 1,374 to 1,859 s each on 16 vCPUs (AMD EPYC, Intel Xeon)."]}